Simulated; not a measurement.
{"formula": "AgAu5", "space_group": "P4/mmm", "property": "Bader charges", "method": {"name": "r²SCAN, with Bader's analysis of the density", "program": "our DFT code", "known_error": "In our tests on over 100 crystals, our DFT code's and VASP's mean charges of an element differed by 0.01 e in the median, and by about 0.3 e at most, in perchlorates, where our DFT code's match a calculation with all the electrons."}, "notes": ["Sites are numbered by element in the order of the structure's list, and are given only where an element's atoms differ by 0.05 e or more.", "A Bader charge is not an oxidation state: in a salt it's usually smaller, and in an alloy it also counts how the atoms share the space.", "Our own script averages the atoms' charges, and gives any maximum of the density on a bond between two like atoms of a non-metal or metalloid to those atoms.", "Electrons between the atoms, as in an electride, count as an atom's unless the density has a maximum there.", "The values leave out spin–orbit coupling."], "structure": {"cell": {"a": 2.907, "c": 12.415}, "sites": [["Ag", "1a", 0, 0, 0], ["Au", "1d", 0.5, 0.5, 0.5], ["Au", "2g", 0, 0, 0.3332], ["Au", "2h", 0.5, 0.5, 0.1654]], "relaxed_in": "r²SCAN", "starting_structure": "a calculated one from the Alexandria database"}, "values": {"mean_charges_e": {"Ag": 0.23, "Au": -0.05}, "charges_of_unlike_sites_e": {"Au1": 0.0, "Au2": 0.0, "Au3": -0.11}, "mean_basin_volumes_Å3": {"Ag": 15.7, "Au": 17.8}}, "ground_state": {"method": "r²SCAN", "program": "our DFT code", "energy_above_hull_meV_per_atom": 15, "magnetic_order": "none"}, "run_times": {"this_property": ["Our DFT code, r²SCAN single point with Bader charges (6 atoms, 864 k-points): 23 s on 4 vCPUs (Intel Xeon)."]}}